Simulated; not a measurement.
{"formula": "Ta5Ru6Sb", "space_group": "Immm", "property": "plasma frequency and Fermi velocity", "method": {"name": "r²SCAN", "program": "The DFT code and BoltzTraP2 26.3.1", "known_error": "In our tests on 28 metals, its plasma frequencies missed the measured ones by 13% in the median and were mostly too high, most of all in the magnets Fe and FeSn, at 1.7 and 2.6 times the measured."}, "notes": ["BoltzTraP2 interpolated the bands from 454 irreducible k-points. The sums over the Fermi surface are at 300 K, without spin–orbit coupling. The plasma frequency is Drude's, unscreened. All electrons are taken to have one mean free path λ, which isn't calculated. Correlations that make electrons heavier are left out."], "values": {"plasma_frequency_eV": 3.27, "rms_fermi_velocity_1e5_m_per_s": 3.25, "resistivity_times_mean_free_path_1e-16_ohm_m2": 16.0, "lowest_plasma_frequency_eV": 2.29, "highest_plasma_frequency_eV": 4.3, "resistivity_times_mean_free_path_along_best_axis_1e-16_ohm_m2": 9.97, "resistivity_times_mean_free_path_along_worst_axis_1e-16_ohm_m2": 30.1}, "structure": {"cell": {"a": 4.314, "b": 6.879, "c": 12.778}, "sites": [["Ta", "2a", 0, 0, 0], ["Ta", "4i", 0, 0, 0.3211], ["Ta", "4j", 0.5, 0, 0.1492], ["Ru", "4h", 0, 0.2262, 0.5], ["Ru", "8l", 0, 0.2645, 0.1691], ["Sb", "2d", 0.5, 0, 0.5]], "relaxed_in": "r²SCAN", "starting_structure": "a calculated one from the Alexandria database"}, "ground_state": {"method": "r²SCAN", "program": "dft", "energy_above_hull_meV_per_atom": 68, "magnetic_order": "none"}, "notes_on_the_results": {"notes": ["The plasma frequency is 4.30 eV along b, 2.87 along a and 2.29 along c, with a root mean square of 3.27. On their own k-mesh, these sums have 0.61 states per eV and atom at the Fermi level.", "The resistivity times λ is 9.97 × 10⁻¹⁶ Ω m² along b, 18.6 along a and 30.1 along c, with a harmonic mean of 16.0."]}, "run_times": {"this_property": ["r²SCAN single point with band energies, 5 runs (12 atoms, 243 k-points): from 9 s (bands at 188 k-points) to 35 s (bands at 320 k-points) on 16 vCPUs, summing to 1.9 min.", "BoltzTraP2, band interpolation and Boltzmann transport, 3 runs (12 atoms, 7 bands): from 4 s (77 irreducible k-points) to 4 s (454 irreducible k-points) on 4 vCPUs (Intel Xeon), summing to 12 s.", "Together these used 31 vCPU-minutes."]}}